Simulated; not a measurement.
{"material": "amorphous HfO₂ on SiGe", "family": "amorphous insulators on silicon, germanium and other cubic channels", "design": {"channel": "SiGe", "host": "Hf", "guest": "Hf", "share": 0.4, "nitrogen": 0}, "what": "one periodic stack of amorphous HfO₂ and SiGe(001), with two interfaces", "formula": "Hf38Ge44O92Si44", "method": "A stack is periodic, with two abrupt interfaces on SiGe(001), and has no native oxide, interlayer, hydrogen or fixed charge. The insulator has just enough extra anions to take the electrons of the faces' cut bonds. The channel is an unstrained, ordered cell of eight atoms, and not a random alloy. The insulator was melted and quenched between the faces by the learned potential PET-MAD, with every mass set to 25 u, under restraints that keep the channel whole, its back bonds free of anions, the anions apart and the film unpolarised. Then r²SCAN relaxed it for up to about eight steps at one k-point, with the channel's inner planes held, and lined up the two sides by the potentials at their atoms. The insulator's edges are medians over 6 cells of the glass alone, which PET-MAD quenched and r²SCAN relaxed. They are from PBE0 with 1/ε∞ of exact exchange, in one snapshot of PET-MAD's zero-point and 300 K vibrations. The channel's edges are HSE06's at r²SCAN's lattice, with the valence edge raised as spin–orbit coupling raises r²SCAN's. The code is our DFT code, but for the channel's lattice and spin–orbit shift and the glass's ε∞, which are VASP's.", "check_against_measurements": {"summary": "This method failed its check, against internal photoemission from one group on 12 channels and photoemission from seven groups on silicon. Between channels, a change in the insulator's conduction edge over the channel's valence edge was 0.68 eV off (root mean square), where 0.5 was allowed and predicting no change gives 0.70. A change of insulator was 0.69 eV off for electrons, against 0.64, and 0.87 for holes, against 0.92. Without silica, both were about twice as far off as predicting no change. Against internal photoemission, the conduction edges of insulators other than silica lay 0.5 eV too low on silicon, on average, and 0.5 eV too high on germanium. Barriers for holes were 0.7 eV too high on average, and Al₂O₃'s and HfO₂'s on silicon 0.9 to 2.3 eV too high. Nine of the alloy channels weren't compared, SiGe among them. The channel's gap, which the barrier for electrons subtracts, is unchecked, as are the density, the permittivity and the bonds.", "properties": {}}, "caveats": ["The potential feels no long-range field, and it sets where the ions near the interface end up, and so the interface's dipole. Melting eight pairs again in r²SCAN moved their mean barriers by up to 0.7 eV, and the standard errors leave that out.", "A stack has a gap if r²SCAN gives it over 0.3 eV at its one k-point. The others are averaged in, and the mean is unsound if they are the majority.", "By our own rule, a cell is partly crystallised if its cations' strongest Bragg peak is over half a perfect crystal's. Glassy ones have 0.15 to 0.4 of it, and some lie between.", "The hybrid's gaps of these glasses can miss those of real films by about 2 eV either way. Silica's is 9.9 eV against a measured 8.9 (Afanas'ev and Stesmans, 2000)."], "this_stack": {"electron_barrier_ev": 2.5, "hole_barrier_ev": 2.852, "r2scan_gap_at_one_k_point_ev": 1.174}, "mean_of_all_stacks": {"electron_barrier_ev": 1.973, "hole_barrier_ev": 3.378, "percent_with_a_gap": 100.0}, "partly_crystallised": false, "strongest_bragg_peak_of_the_cations": 0.329, "mean_atom_of_the_channel_faces": {"bonds_to_insulator_anions": 2.0, "bonds_to_insulator_cations": 0.0, "bonds_along_the_face": 0.0, "share_with_under_four_bonds": 0.0}, "largest_force_left_ev_angstrom": 0.106, "quench_ps": 14.4, "structure_from_learned_potential": {"lattice_angstrom": [[11.106, 0.0, 0.0], [0.0, 11.106, 0.0], [0.0, 0.0, 30.138]], "sites_fractional": [["Si", 0.9708, 0.9647, 0.4643], ["Ge", 0.2826, 0.2654, 0.4595], ["Si", 0.0399, 0.5071, 0.4644], ["Ge", 0.2375, 0.7296, 0.459], ["Si", 0.532, 0.9964, 0.4565], ["Ge", 0.728, 0.221, 0.4591], ["Si", 0.4933, 0.4702, 0.4635], ["Ge", 0.7538, 0.7516, 0.4581], ["Si", 0.1318, 0.3727, 0.4146], ["Ge", 0.3868, 0.1142, 0.4156], ["Si", 0.1127, 0.8671, 0.4165], ["Ge", 0.3887, 0.6166, 0.4168], ["Si", 0.6167, 0.3631, 0.4136], ["Ge", 0.8883, 0.1205, 0.4174], ["Si", 0.6277, 0.8663, 0.4075], ["Ge", 0.8866, 0.6079, 0.4191], ["Si", 0.0055, 0.2496, 0.3701], ["Ge", 0.2426, 0.9967, 0.3714], ["Si", 0.9976, 0.7433, 0.3694], ["Ge", 0.2517, 0.5023, 0.369], ["Si", 0.4991, 0.2438, 0.3671], ["Ge", 0.7534, 0.0042, 0.368], ["Si", 0.4989, 0.7443, 0.3674], ["Ge", 0.7459, 0.496, 0.3711], ["Si", 0.1223, 0.125, 0.3224], ["Ge", 0.3778, 0.375, 0.3224], ["Si", 0.1223, 0.625, 0.3224], ["Ge", 0.3778, 0.875, 0.3224], ["Si", 0.6223, 0.125, 0.3224], ["Ge", 0.8778, 0.375, 0.3224], ["Si", 0.6223, 0.625, 0.3224], ["Ge", 0.8778, 0.875, 0.3224], ["Si", 0.0027, 0.0, 0.2764], ["Ge", 0.2472, 0.25, 0.2764], ["Si", 0.0027, 0.5, 0.2764], ["Ge", 0.2472, 0.75, 0.2764], ["Si", 0.5027, 0.0, 0.2764], ["Ge", 0.7472, 0.25, 0.2764], ["Si", 0.5027, 0.5, 0.2764], ["Ge", 0.7472, 0.75, 0.2764], ["Si", 0.1223, 0.375, 0.2303], ["Ge", 0.3778, 0.125, 0.2303], ["Si", 0.1223, 0.875, 0.2303], ["Ge", 0.3778, 0.625, 0.2303], ["Si", 0.6223, 0.375, 0.2303], ["Ge", 0.8778, 0.125, 0.2303], ["Si", 0.6223, 0.875, 0.2303], ["Ge", 0.8778, 0.625, 0.2303], ["Si", 0.0027, 0.25, 0.1843], ["Ge", 0.2472, 0.0, 0.1843], ["Si", 0.0027, 0.75, 0.1843], ["Ge", 0.2472, 0.5, 0.1843], ["Si", 0.5027, 0.25, 0.1843], ["Ge", 0.7472, 0.0, 0.1843], ["Si", 0.5027, 0.75, 0.1843], ["Ge", 0.7472, 0.5, 0.1843], ["Si", 0.1223, 0.125, 0.1382], ["Ge", 0.3778, 0.375, 0.1382], ["Si", 0.1223, 0.625, 0.1382], ["Ge", 0.3778, 0.875, 0.1382], ["Si", 0.6223, 0.125, 0.1382], ["Ge", 0.8778, 0.375, 0.1382], ["Si", 0.6223, 0.625, 0.1382], ["Ge", 0.8778, 0.875, 0.1382], ["Si", 0.9993, 0.0073, 0.0929], ["Ge", 0.2473, 0.251, 0.0884], ["Si", 0.0071, 0.498, 0.0899], ["Ge", 0.2447, 0.7521, 0.091], ["Si", 0.4984, 0.0075, 0.0907], ["Ge", 0.746, 0.2502, 0.0907], ["Si", 0.4972, 0.5024, 0.0936], ["Ge", 0.7495, 0.7507, 0.0927], ["Si", 0.1188, 0.3736, 0.0391], ["Ge", 0.3834, 0.1333, 0.0394], ["Si", 0.1254, 0.891, 0.048], ["Ge", 0.3734, 0.6226, 0.0459], ["Si", 0.6102, 0.3747, 0.0482], ["Ge", 0.8823, 0.133, 0.0441], ["Si", 0.6252, 0.883, 0.049], ["Ge", 0.891, 0.6347, 0.0464], ["Si", 0.0127, 0.2322, 0.9921], ["Ge", 0.2287, 0.0261, 0.9945], ["Si", 0.9916, 0.7889, 0.0031], ["Ge", 0.2692, 0.4825, 0.9923], ["Si", 0.4868, 0.2807, 0.9927], ["Ge", 0.7694, 0.987, 0.0003], ["Si", 0.5138, 0.7444, 0.0085], ["Ge", 0.727, 0.5245, 0.0116], ["O", 0.4028, 0.4028, 0.8332], ["O", 0.6466, 0.4348, 0.7821], ["O", 0.0129, 0.6035, 0.7479], ["Hf", 0.0085, 0.2086, 0.6501], ["Hf", 0.9041, 0.9473, 0.6789], ["Hf", 0.7017, 0.1848, 0.7006], ["Hf", 0.0115, 0.5295, 0.8095], ["O", 0.4349, 0.2143, 0.5975], ["O", 0.4766, 0.8597, 0.6532], ["O", 0.4995, 0.6992, 0.577], ["Hf", 0.2932, 0.4957, 0.7737], ["Hf", 0.5993, 0.1805, 0.8876], ["O", 0.4772, 0.1696, 0.7442], ["Hf", 0.7851, 0.3533, 0.8074], ["O", 0.3869, 0.3784, 0.4792], ["O", 0.5263, 0.0116, 0.9026], ["O", 0.9621, 0.0401, 0.7909], ["Hf", 0.751, 0.2435, 0.5737], ["Hf", 0.9614, 0.4501, 0.7056], ["O", 0.7899, 0.6058, 0.5846], ["O", 0.979, 0.6334, 0.6713], ["O", 0.8817, 0.0763, 0.6305], ["O", 0.0267, 0.0008, 0.5119], ["O", 0.3964, 0.6242, 0.8168], ["O", 0.4527, 0.474, 0.7437], ["Hf", 0.3005, 0.188, 0.7162], ["O", 0.5765, 0.951, 0.5801], ["O", 0.4096, 0.8658, 0.759], ["O", 0.9858, 0.5294, 0.9277], ["O", 0.3784, 0.3707, 0.9789], ["O", 0.783, 0.8691, 0.8325], ["O", 0.8421, 0.6305, 0.7947], ["Hf", 0.6279, 0.5726, 0.5646], ["O", 0.7473, 0.289, 0.5105], ["Hf", 0.4156, 0.6672, 0.6396], ["Hf", 0.4982, 0.0449, 0.6311], ["O", 0.1145, 0.1348, 0.9769], ["O", 0.0149, 0.6748, 0.8559], ["O", 0.0302, 0.8757, 0.6206], ["O", 0.6375, 0.3927, 0.5809], ["O", 0.9337, 0.287, 0.9518], ["O", 0.1963, 0.8525, 0.6947], ["Hf", 0.2113, 0.935, 0.6371], ["Hf", 0.0965, 0.9687, 0.7581], ["O", 0.6162, 0.3484, 0.6951], ["Hf", 0.7829, 0.0266, 0.7932], ["O", 0.9379, 0.3892, 0.7689], ["O", 0.8443, 0.8553, 0.5707], ["O", 0.7483, 0.5645, 0.8756], ["Hf", 0.1113, 0.6447, 0.9125], ["O", 0.7236, 0.3117, 0.871], ["Hf", 0.3066, 0.7804, 0.8082], ["O", 0.2429, 0.5288, 0.9344], ["O", 0.5063, 0.9177, 0.5008], ["O", 0.1315, 0.6157, 0.4766], ["O", 0.7349, 0.0228, 0.9452], ["O", 0.3024, 0.3115, 0.7656], ["O", 0.2786, 0.7272, 0.8819], ["O", 0.0723, 0.7529, 0.9603], ["O", 0.9242, 0.4151, 0.8498], ["Hf", 0.6375, 0.6373, 0.9202], ["O", 0.9187, 0.2876, 0.588], ["O", 0.3338, 0.0037, 0.5798], ["O", 0.5945, 0.0305, 0.6869], ["Hf", 0.4444, 0.031, 0.791], ["O", 0.5554, 0.2406, 0.9484], ["O", 0.1661, 0.4721, 0.7175], ["O", 0.8727, 0.2722, 0.6885], ["Hf", 0.4016, 0.8461, 0.5543], ["O", 0.0556, 0.0505, 0.6913], ["Hf", 0.0326, 0.4325, 0.5738], ["O", 0.6887, 0.7444, 0.5126], ["Hf", 0.9139, 0.7092, 0.6114], ["Hf", 0.6993, 0.9225, 0.5353], ["Hf", 0.8396, 0.7096, 0.8534], ["O", 0.3766, 0.3203, 0.6754], ["O", 0.3304, 0.0628, 0.6636], ["O", 0.0018, 0.4339, 0.5081], ["O", 0.7326, 0.2056, 0.7732], ["O", 0.1813, 0.5089, 0.8304], ["O", 0.1442, 0.8446, 0.7995], ["Hf", 0.6884, 0.9195, 0.8926], ["Hf", 0.5473, 0.8492, 0.7163], ["O", 0.7228, 0.0757, 0.856], ["O", 0.9743, 0.839, 0.7295], ["O", 0.3716, 0.9308, 0.8415], ["O", 0.6465, 0.1919, 0.6301], ["O", 0.6229, 0.6495, 0.9914], ["O", 0.8447, 0.8882, 0.475], ["Hf", 0.4917, 0.3224, 0.7836], ["O", 0.2466, 0.6108, 0.6588], ["O", 0.5003, 0.1793, 0.8317], ["O", 0.6396, 0.0849, 0.4767], ["O", 0.0341, 0.4079, 0.6448], ["O", 0.1612, 0.2548, 0.6807], ["O", 0.8836, 0.8769, 0.9897], ["O", 0.2919, 0.7888, 0.5088], ["O", 0.1157, 0.0952, 0.6009], ["Hf", 0.853, 0.695, 0.7269], ["O", 0.5604, 0.7831, 0.8867], ["O", 0.5821, 0.5476, 0.6459], ["O", 0.4746, 0.6776, 0.7026], ["O", 0.2505, 0.6672, 0.7563], ["O", 0.2915, 0.7928, 0.6064], ["O", 0.2613, 0.0591, 0.7627], ["O", 0.796, 0.527, 0.7077], ["Hf", 0.3967, 0.8781, 0.9075], ["O", 0.2454, 0.197, 0.5104], ["Hf", 0.9576, 0.9994, 0.5739], ["Hf", 0.3582, 0.5379, 0.8731], ["Hf", 0.8583, 0.4138, 0.9127], ["O", 0.1892, 0.3457, 0.5886], ["O", 0.6083, 0.967, 0.7745], ["Hf", 0.2369, 0.4227, 0.654], ["O", 0.5694, 0.5263, 0.5034], ["O", 0.7787, 0.7717, 0.9147], ["O", 0.7352, 0.4859, 0.9546], ["O", 0.8017, 0.0313, 0.7221], ["O", 0.8154, 0.7936, 0.6651], ["O", 0.4975, 0.5374, 0.9101], ["O", 0.0379, 0.604, 0.5828], ["O", 0.6732, 0.721, 0.7348], ["Hf", 0.6045, 0.5429, 0.7154], ["Hf", 0.5212, 0.3619, 0.6348], ["O", 0.2775, 0.9675, 0.9435], ["Hf", 0.1414, 0.683, 0.7053], ["Hf", 0.2708, 0.1808, 0.5734], ["O", 0.3859, 0.4824, 0.6159], ["O", 0.4537, 0.7937, 0.964], ["O", 0.7966, 0.0743, 0.549]]}, "structure_after_r2scan": {"lattice_angstrom": [[11.106, 0.0, 0.0], [0.0, 11.106, 0.0], [0.0, 0.0, 30.138]], "sites_fractional": [["Si", 0.9698, 0.9671, 0.4642], ["Ge", 0.2824, 0.2686, 0.4593], ["Si", 0.0388, 0.508, 0.4639], ["Ge", 0.2343, 0.7301, 0.4593], ["Si", 0.5307, 0.9973, 0.456], ["Ge", 0.7253, 0.2212, 0.4589], ["Si", 0.4912, 0.4712, 0.4619], ["Ge", 0.7544, 0.7552, 0.4581], ["Si", 0.1316, 0.3728, 0.4149], ["Ge", 0.3848, 0.1162, 0.4161], ["Si", 0.1117, 0.8668, 0.417], ["Ge", 0.3868, 0.6203, 0.4173], ["Si", 0.6155, 0.362, 0.4133], ["Ge", 0.8875, 0.1232, 0.418], ["Si", 0.6271, 0.8665, 0.4078], ["Ge", 0.8843, 0.6093, 0.42], ["Si", 0.0052, 0.2503, 0.3697], ["Ge", 0.2421, 0.996, 0.3712], ["Si", 0.9967, 0.7432, 0.3694], ["Ge", 0.2518, 0.5023, 0.3688], ["Si", 0.4981, 0.2433, 0.3667], ["Ge", 0.7534, 0.0041, 0.3681], ["Si", 0.4988, 0.7448, 0.3671], ["Ge", 0.7456, 0.4956, 0.3708], ["Si", 0.1223, 0.125, 0.3224], ["Ge", 0.3778, 0.375, 0.3224], ["Si", 0.1223, 0.625, 0.3224], ["Ge", 0.3778, 0.875, 0.3224], ["Si", 0.6223, 0.125, 0.3224], ["Ge", 0.8778, 0.375, 0.3224], ["Si", 0.6223, 0.625, 0.3224], ["Ge", 0.8778, 0.875, 0.3224], ["Si", 0.0027, 0.0, 0.2764], ["Ge", 0.2472, 0.25, 0.2764], ["Si", 0.0027, 0.5, 0.2764], ["Ge", 0.2472, 0.75, 0.2764], ["Si", 0.5027, 0.0, 0.2764], ["Ge", 0.7472, 0.25, 0.2764], ["Si", 0.5027, 0.5, 0.2764], ["Ge", 0.7472, 0.75, 0.2764], ["Si", 0.1223, 0.375, 0.2303], ["Ge", 0.3778, 0.125, 0.2303], ["Si", 0.1223, 0.875, 0.2303], ["Ge", 0.3778, 0.625, 0.2303], ["Si", 0.6223, 0.375, 0.2303], ["Ge", 0.8778, 0.125, 0.2303], ["Si", 0.6223, 0.875, 0.2303], ["Ge", 0.8778, 0.625, 0.2303], ["Si", 0.0027, 0.25, 0.1843], ["Ge", 0.2472, 0.0, 0.1843], ["Si", 0.0027, 0.75, 0.1843], ["Ge", 0.2472, 0.5, 0.1843], ["Si", 0.5027, 0.25, 0.1843], ["Ge", 0.7472, 0.0, 0.1843], ["Si", 0.5027, 0.75, 0.1843], ["Ge", 0.7472, 0.5, 0.1843], ["Si", 0.1223, 0.125, 0.1382], ["Ge", 0.3778, 0.375, 0.1382], ["Si", 0.1223, 0.625, 0.1382], ["Ge", 0.3778, 0.875, 0.1382], ["Si", 0.6223, 0.125, 0.1382], ["Ge", 0.8778, 0.375, 0.1382], ["Si", 0.6223, 0.625, 0.1382], ["Ge", 0.8778, 0.875, 0.1382], ["Si", 0.9977, 0.0084, 0.0931], ["Ge", 0.2469, 0.2521, 0.0885], ["Si", 0.0041, 0.5, 0.0903], ["Ge", 0.2444, 0.7529, 0.0916], ["Si", 0.4976, 0.0077, 0.0912], ["Ge", 0.7442, 0.2526, 0.0912], ["Si", 0.495, 0.5037, 0.0934], ["Ge", 0.7486, 0.7511, 0.093], ["Si", 0.1172, 0.3764, 0.0399], ["Ge", 0.3823, 0.1325, 0.0394], ["Si", 0.1246, 0.891, 0.0487], ["Ge", 0.3718, 0.6253, 0.0454], ["Si", 0.6094, 0.377, 0.0477], ["Ge", 0.8784, 0.1343, 0.0445], ["Si", 0.6238, 0.8831, 0.0496], ["Ge", 0.8881, 0.6351, 0.0456], ["Si", 0.0111, 0.2354, 0.9941], ["Ge", 0.2247, 0.0271, 0.9957], ["Si", 0.9896, 0.7905, 0.0044], ["Ge", 0.2675, 0.4834, 0.9933], ["Si", 0.4843, 0.2824, 0.9937], ["Ge", 0.7675, 0.9855, 0.0017], ["Si", 0.5112, 0.7481, 0.0087], ["Ge", 0.723, 0.5285, 0.0113], ["O", 0.4001, 0.4098, 0.8325], ["O", 0.6436, 0.4409, 0.7825], ["O", 0.0085, 0.6088, 0.7481], ["Hf", 0.0052, 0.2143, 0.6502], ["Hf", 0.9012, 0.9537, 0.6792], ["Hf", 0.6974, 0.1903, 0.7008], ["Hf", 0.0077, 0.5345, 0.8097], ["O", 0.4317, 0.2196, 0.5979], ["O", 0.4734, 0.8653, 0.6528], ["O", 0.4972, 0.7035, 0.5768], ["Hf", 0.2897, 0.5019, 0.7735], ["Hf", 0.5924, 0.1857, 0.8871], ["O", 0.4731, 0.1744, 0.7438], ["Hf", 0.7812, 0.3592, 0.808], ["O", 0.3844, 0.3825, 0.4795], ["O", 0.5213, 0.0173, 0.9031], ["O", 0.9555, 0.0482, 0.7919], ["Hf", 0.746, 0.2498, 0.5736], ["Hf", 0.9574, 0.4556, 0.7054], ["O", 0.7847, 0.6123, 0.5856], ["O", 0.9763, 0.6405, 0.6713], ["O", 0.8786, 0.0816, 0.6308], ["O", 0.0244, 0.0046, 0.512], ["O", 0.3919, 0.6316, 0.8172], ["O", 0.4499, 0.4833, 0.7444], ["Hf", 0.2971, 0.1933, 0.7155], ["O", 0.575, 0.9564, 0.5795], ["O", 0.4031, 0.8735, 0.7586], ["O", 0.983, 0.532, 0.9284], ["O", 0.373, 0.369, 0.9799], ["O", 0.7784, 0.8749, 0.8331], ["O", 0.839, 0.6371, 0.7949], ["Hf", 0.6255, 0.5807, 0.5619], ["O", 0.7397, 0.2916, 0.5104], ["Hf", 0.4138, 0.6729, 0.6398], ["Hf", 0.4963, 0.0498, 0.6302], ["O", 0.1126, 0.1379, 0.9791], ["O", 0.0112, 0.6777, 0.8569], ["O", 0.0269, 0.8822, 0.6209], ["O", 0.6358, 0.4011, 0.5812], ["O", 0.9323, 0.2897, 0.9535], ["O", 0.1907, 0.8579, 0.6943], ["Hf", 0.2093, 0.9392, 0.6367], ["Hf", 0.0898, 0.9773, 0.7592], ["O", 0.6118, 0.3537, 0.696], ["Hf", 0.7763, 0.0317, 0.7937], ["O", 0.9317, 0.3963, 0.7691], ["O", 0.8427, 0.8606, 0.5701], ["O", 0.7462, 0.5674, 0.8745], ["Hf", 0.1086, 0.6476, 0.9135], ["O", 0.7212, 0.3148, 0.8718], ["Hf", 0.3016, 0.7875, 0.8083], ["O", 0.2396, 0.5312, 0.9355], ["O", 0.5017, 0.9196, 0.5004], ["O", 0.1319, 0.6142, 0.4776], ["O", 0.7301, 0.0209, 0.9468], ["O", 0.3015, 0.3182, 0.7646], ["O", 0.2746, 0.7316, 0.8826], ["O", 0.0706, 0.7533, 0.9619], ["O", 0.9234, 0.4179, 0.8502], ["Hf", 0.6357, 0.6376, 0.9193], ["O", 0.9132, 0.2941, 0.5879], ["O", 0.3318, 0.0082, 0.5797], ["O", 0.589, 0.0364, 0.6869], ["Hf", 0.4378, 0.0375, 0.7911], ["O", 0.5524, 0.2433, 0.9491], ["O", 0.1619, 0.4782, 0.7175], ["O", 0.8693, 0.2777, 0.689], ["Hf", 0.3979, 0.8498, 0.554], ["O", 0.0502, 0.0585, 0.6928], ["Hf", 0.0295, 0.4366, 0.5735], ["O", 0.688, 0.7464, 0.5128], ["Hf", 0.9101, 0.7156, 0.6111], ["Hf", 0.697, 0.9288, 0.534], ["Hf", 0.8367, 0.7153, 0.8534], ["O", 0.373, 0.3275, 0.6754], ["O", 0.3271, 0.0682, 0.6633], ["O", 0.999, 0.436, 0.508], ["O", 0.727, 0.2114, 0.7741], ["O", 0.1775, 0.5129, 0.8303], ["O", 0.1401, 0.8552, 0.8008], ["Hf", 0.6832, 0.9235, 0.8934], ["Hf", 0.5426, 0.8561, 0.7164], ["O", 0.7167, 0.0804, 0.8569], ["O", 0.97, 0.8463, 0.7305], ["O", 0.3693, 0.9359, 0.8419], ["O", 0.6434, 0.1982, 0.6305], ["O", 0.6194, 0.6537, 0.9904], ["O", 0.8435, 0.8916, 0.4755], ["Hf", 0.4885, 0.3281, 0.7826], ["O", 0.2463, 0.616, 0.6598], ["O", 0.4936, 0.1864, 0.8316], ["O", 0.6404, 0.0824, 0.4775], ["O", 0.0305, 0.4134, 0.6447], ["O", 0.1574, 0.2615, 0.6809], ["O", 0.8825, 0.8778, 0.9901], ["O", 0.2867, 0.7909, 0.5095], ["O", 0.1126, 0.1012, 0.6013], ["Hf", 0.8499, 0.7017, 0.7271], ["O", 0.5542, 0.7868, 0.8895], ["O", 0.5762, 0.5524, 0.6478], ["O", 0.4712, 0.6857, 0.703], ["O", 0.2431, 0.674, 0.7574], ["O", 0.2886, 0.7968, 0.6066], ["O", 0.255, 0.068, 0.7631], ["O", 0.7925, 0.5342, 0.7078], ["Hf", 0.3916, 0.8832, 0.9082], ["O", 0.2443, 0.2013, 0.5106], ["Hf", 0.9541, 0.005, 0.5737], ["Hf", 0.3542, 0.5427, 0.8728], ["Hf", 0.8578, 0.4143, 0.9131], ["O", 0.1865, 0.3505, 0.5886], ["O", 0.6023, 0.9732, 0.7749], ["Hf", 0.2337, 0.429, 0.6535], ["O", 0.5684, 0.5285, 0.5016], ["O", 0.7738, 0.7739, 0.9145], ["O", 0.7344, 0.4898, 0.9542], ["O", 0.7964, 0.0363, 0.7223], ["O", 0.8131, 0.7999, 0.6651], ["O", 0.4928, 0.5407, 0.9103], ["O", 0.0327, 0.6077, 0.5832], ["O", 0.6705, 0.7299, 0.7352], ["Hf", 0.6016, 0.5505, 0.7162], ["Hf", 0.5184, 0.3692, 0.6349], ["O", 0.2713, 0.9727, 0.9438], ["Hf", 0.1378, 0.688, 0.7052], ["Hf", 0.2681, 0.1854, 0.5734], ["O", 0.3829, 0.4878, 0.6153], ["O", 0.4458, 0.8047, 0.9665], ["O", 0.7938, 0.0796, 0.5496]]}, "definitions": "The barrier for holes is the channel's valence edge less the insulator's, and that for electrons is the insulator's conduction edge less the channel's. By our own rule, the glass's valence edge passes over one filled level for every 20 anions, which in oxides usually puts it 0.2 to 0.7 eV under the highest, and with nitrogen can put it further. Its conduction edge passes over up to as many empty levels that are spread over fewer than ten atoms.", "run_times": ["r²SCAN and HSE06 on the channel's crystal in our DFT code (8 atoms): 40 s on 16 vCPUs (AMD EPYC).", "melt, quench and vibrations of the glass with PET-MAD, 6 runs (99 atoms): 858 to 1,550 s each on 4 vCPUs (AMD EPYC, Intel Xeon).", "r²SCAN relaxation of the glass in our DFT code, 6 runs (99 atoms): 121 to 575 s each on 16 vCPUs (AMD EPYC, Intel Xeon).", "levels of the glass in our DFT code, once with HSE06 and twice with dielectric-dependent PBE0, 6 runs (99 atoms): 457 to 883 s each on 16 vCPUs (AMD EPYC, Intel Xeon).", "melt and quench of the insulator on the channel with PET-MAD, 10 runs (218 atoms): 521 to 1,100 s each on 16 vCPUs (AMD EPYC, Intel Xeon).", "r²SCAN relaxation of the stack in our DFT code, 10 runs (218 atoms): 183 to 471 s each on 16 vCPUs (AMD EPYC, Intel Xeon)."]}